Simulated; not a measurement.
{"formula": "Cu2CdSnTe1.5S2.5", "space_group": "I-42m", "property": "random alloy", "of": {"alloy": "Cu2CdSn(Te1-xSx)4", "x": 0.625}, "method": {"name": "r²SCAN+rVV10 on a special quasirandom cell of 80 atoms, at 0 K and without the entropy of mixing; the gap is HSE06's without spin–orbit coupling, self-consistent on one k-point, plus what a dense mesh adds in the end members, and with degenerate band edges averaged", "program": "The DFT code, and icet 4.0 for the arrangement", "known_error": "In our tests on 80 compounds of Cu or Ag, HSE06 missed the measured gap by 0.35 eV on average, and was usually too narrow; in 15 alloys, mostly of tetrahedral semiconductors, its bowing was 0.2 eV off on average."}, "notes": ["The distances are means over each shared site's 4 nearest atoms.", "The formation energy is relative to fcc Cu, hcp Cd, grey Sn, trigonal Te and orthorhombic S₈."], "values": {"band_gap_eV": 0.83, "band_gap_with_spin_orbit_eV": 0.78, "gap_type": "direct", "valence_top_at": "Γ", "conduction_bottom_at": "Γ", "bowing_at_this_x_eV": 0.51, "bowing_with_spin_orbit_eV": 0.32, "end_members_gaps_in_this_structure_eV": {"Cu2CdSnTe4": 0.71, "Cu2CdSnS4": 1.09}, "mixing_energy_meV_per_atom": 31.3, "interaction_parameter_eV_per_shared_site": 0.267, "formation_energy_eV_per_atom": -0.388, "density_g_per_cm3": 5.47, "volume_Å3_per_atom": 23.9, "volume_above_vegards_law_percent": -0.3, "mean_nearest_neighbour_distances_Å": {"Cu–Te": 2.58, "Cu–S": 2.31, "Cd–Te": 2.8, "Cd–S": 2.56, "Sn–Te": 2.74, "Sn–S": 2.47}}, "structure": {"cell": {"a": 5.79, "c": 11.404}, "sites": [["Cu", "4d", 0, 0.5, 0.25], ["Cd", "2a", 0, 0, 0], ["Sn", "2b", 0, 0, 0.5], [{"Te": 0.375, "S": 0.625}, "8i", 0.2445, 0.2445, 0.3592]], "relaxed_in": "r²SCAN+rVV10", "starting_structure": "one between the relaxed Cu2CdSnTe4 and Cu2CdSnS4, both begun in the structure of Cu2CdSnTe4, which is a calculated one from the Materials Project"}, "ground_state": {"method": "r²SCAN+rVV10", "program": "dft", "energy_above_hull_meV_per_atom": 45}, "notes_on_the_results": {"notes": ["The gap with spin–orbit coupling is HSE06's, less the 0.05 eV that the coupling takes from r²SCAN+rVV10's gap in this cell.", "Among measured and predicted phases the hull is of Cu3SnS4 (I-42m), CdTe (F-43m), SnTe (Fm-3m) and Cu5Sn2Te7 (C2), and lies 14 meV per atom below the end members in this structure, from which the mixing energy is taken.", "The structure is the supercell's average, in Cu2CdSnTe4's symmetry, and the atoms lie up to 0.43 Å from its sites. A learned potential took the relaxation's first steps, and DFT finished it."]}, "run_times": {"this_property": ["r²SCAN+rVV10 single point, 6 runs (8 atoms): from 6 s (75 k-points, light settings) to 16 s (36 k-points, spin-polarised) on 4 vCPUs (AMD EPYC), summing to 62 s.", "r²SCAN+rVV10 relaxation (8 atoms, 75 k-points, 5 steps): 17 s on 4 vCPUs (AMD EPYC).", "r²SCAN+rVV10 single point with band energies, 3 runs (8 atoms, 5×5×5 k-mesh): from 8 s (bands at 7 k-points) to 16 s (bands at 61 k-points) on 4 vCPUs (AMD EPYC), summing to 35 s.", "r²SCAN+rVV10+SOC single point with band energies (8 atoms, 75 k-points, bands at 8 k-points): 18 s on 16 vCPUs (AMD EPYC).", "r²SCAN+rVV10+SOC single point with density of states (8 atoms, 75 k-points, 600-point k-mesh for the density of states): 4.4 min on 4 vCPUs (Intel Xeon 6975P-C).", "The learned potential PET-MAD, first guess at the structure, which DFT may not use (8 atoms): 10 s on 4 vCPUs (Intel Xeon).", "r²SCAN+rVV10 single point, 7 runs (8 atoms): from 6 s (256 k-points) to 26 s (80 k-points) on 4 vCPUs (AMD EPYC), summing to 93 s.", "r²SCAN+rVV10 relaxation (8 atoms, 147 k-points, 5 steps): 19 s on 4 vCPUs (AMD EPYC).", "r²SCAN+rVV10 relaxation (80 atoms, 2×2×2 k-mesh, 5 steps): 1.8 min on 16 vCPUs (AMD EPYC).", "r²SCAN+rVV10 single point with band energies, 5 runs (8 atoms): from 8 s (10 k-points, bands at 3 k-points) to 22 s (147 k-points, bands at 90 k-points) on 4 vCPUs (AMD EPYC), summing to 68 s.", "r²SCAN+rVV10 single point with band energies (80 atoms, 1 k-point, bands at 1 k-point): 24 s on 16 vCPUs (AMD EPYC).", "The learned potential PET-MAD, relaxations of the shaken end members, with the choice of their supercell (80 atoms): 51 s on 4 vCPUs (Intel Xeon).", "HSE06 single point with band energies, 4 runs (8 atoms, bands at 3 k-points): from 18 s (75 k-points) to 29 s (5×5×5 k-mesh) on 16 vCPUs (AMD EPYC), summing to 88 s.", "icet and the learned potential PET-MAD, search for a special quasirandom structure, and its relaxation to start DFT from (80 atoms): 51 s on 4 vCPUs (Intel Xeon).", "r²SCAN+rVV10+SOC single point with band energies, 2 runs (8 atoms, 10 k-points, bands at 3 k-points): 17 to 29 s each on 4 vCPUs (AMD EPYC).", "r²SCAN+rVV10+SOC single point with band energies (80 atoms, 1 k-point, bands at 1 k-point): 84 s on 16 vCPUs (AMD EPYC).", "HSE06 single point with unfolded bands (80 atoms, 1 k-point, bands at 1 k-point): 17 min on 32 vCPUs (AMD EPYC).", "Together these used 11 vCPU-hours.", "Of these, the runs added for a random alloy's supercell (methods run: r²SCAN+rVV10, a learned potential, HSE06, r²SCAN+rVV10+SOC) used 11 vCPU-hours.", "A calculation may also rest on runs that weren't added for it.", "Its runs, timed or not, include those on its pure end members."]}}